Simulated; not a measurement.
{"formula": "La5P4Te", "space_group": "Immm", "property": "relaxed structure and formation energy", "method": {"name": "r²SCAN+rVV10", "program": "dft", "known_error": "On compounds with a large volume per atom in our tests, it missed measured formation enthalpies by 0.06 eV per atom and volumes by 1.7% on average. Its competing phases and elements may have used any of our builds. Put on one zero, their energies agreed within 0.13 meV per atom in nine of ten, but about one magnetic run in fifty ended in another state."}, "notes": ["A learned potential took the relaxation's first steps, and DFT finished it. No distortion of lower symmetry was looked for, except any that an order of spins or orbitals brings, so the crystal may be unstable against one.", "The values with spin–orbit coupling rest on a further run, with no atom moved. All the others leave it out.", "The hull is built from a list of measured and predicted phases of these elements, in the same method. Most of those were relaxed by a learned potential and then loosely by DFT, which in a few left the potential's cell as it was.", "The states at the Fermi level are averaged over about 0.1 eV.", "A label such as La1 counts that element's sites, in the structure's order.", "The formation energy is relative to double hcp La, black P (measured enthalpies usually start from red P or else from white P, which lies higher) and trigonal Te.", "Our list of phases has no other structure of this formula, so none was compared."], "structure": {"cell": {"a": 4.307, "b": 6.152, "c": 21.736}, "sites": [["La", "2a", 0, 0, 0], ["La", "4i", 0, 0, 0.1987], ["La", "4i", 0, 0, 0.3883], ["P", "4j", 0.5, 0, 0.0996], ["P", "4j", 0.5, 0, 0.2971], ["Te", "2d", 0.5, 0, 0.5]], "relaxed_in": "r²SCAN+rVV10", "before_relaxation": {"source": "a calculated one from the Alexandria database", "space_group": "Immm", "cell": {"a": 4.307, "b": 6.157, "c": 21.766}, "sites": [["La", "2a", 0, 0, 0], ["La", "4i", 0, 0, 0.1988], ["La", "4i", 0, 0, 0.388], ["P", "4j", 0.5, 0, 0.0996], ["P", "4j", 0.5, 0, 0.297], ["Te", "2d", 0.5, 0, 0.5]]}}, "values": {"formation_energy_eV_per_atom": -1.848, "energy_above_hull_meV_per_atom": 20, "cohesive_energy_eV_per_atom": 5.63, "band_gap_eV": 0.0, "states_at_fermi_level_per_eV_per_atom": 0.23, "unenhanced_sommerfeld_coefficient_mJ_per_K2_per_mol_of_atoms": 0.53, "density_g_per_cm3": 5.46, "volume_Å3_per_atom": 28.79, "magnetic_order": "none", "formation_energy_with_spin_orbit_eV_per_atom": -1.848, "band_gap_with_spin_orbit_eV": 0.0, "states_at_fermi_level_with_spin_orbit_per_eV_per_atom": 0.23, "dimensions_of_bonding": 3, "is_polar": false, "nearest_neighbours_Å": {"La–P": 2.93, "La–Te": 3.08}, "neighbours": {"La1": "4 P at 3.05 Å and 2 Te at 3.08 Å [LaP₄Te₂ octahedron]", "La2": "6 P (2 at 3.04, 2 at 3.05 and 2 at 3.08 Å) [LaP₆ octahedron]", "La3": "4 P (2 at 2.93 and 2 at 3.09 Å) and 2 Te at 3.25 Å [LaP₄Te₂ octahedron, angles 83 to 95°]", "P1": "6 La (4 at 3.05 and 2 at 3.09 Å)", "P2": "6 La (2 at 2.93, 2 at 3.04 and 2 at 3.08 Å)", "Te": "6 La (2 at 3.08 and 4 at 3.25 Å)"}, "lowest_mixture_of_other_formulas": [{"formula": "La3P2Te", "space_group": "P-3m1", "share_of_atoms": 0.6, "formation_energy_eV_per_atom": -1.9, "structure_is_from": "OQMD"}, {"formula": "LaP", "space_group": "Fm-3m", "share_of_atoms": 0.4, "formation_energy_eV_per_atom": -1.819, "structure_is_from": "the Materials Project"}], "energy_above_that_mixture_meV_per_atom": 20}, "notes_on_the_results": {"notes": ["Through their 4 P and 2 Te, La1 and La3 each share edges with 12 La, and corners with 6 La (La–P/Te–La 170 to 180°). Through its 6 P, La2 shares edges with 12 La, and corners with 6 La (La–P–La 177 to 180°).", "The relaxed crystal is itself among the listed phases, one from Alexandria.", "No lower state came from starting with parallel spins."]}, "run_times": {"relaxation_and_ground_state": ["The learned potential PET-MAD, first guess at the structure, which DFT may not use (10 atoms): 10 s on 4 vCPUs (AMD EPYC).", "r²SCAN+rVV10 single point, 2 runs (10 atoms): 14 s (120 k-points, light settings) and 16 s (36 k-points, spin-polarised) on 4 vCPUs (AMD EPYC).", "r²SCAN+rVV10 single point, 3 runs (10 atoms): from 9 s (336 k-points) to 12 s (120 k-points, spin-polarised, light settings) on 16 vCPUs (AMD EPYC), summing to 32 s.", "r²SCAN+rVV10 relaxation (10 atoms, 200 k-points, 4 steps): 15 s on 16 vCPUs (AMD EPYC).", "r²SCAN+rVV10 single point with band energies (10 atoms, 160 k-points, bands at 156 k-points): 20 s on 16 vCPUs (AMD EPYC).", "r²SCAN+rVV10 single point with density of states (10 atoms, 100 k-points, 800-point k-mesh for the density of states): 16 s on 16 vCPUs (AMD EPYC).", "r²SCAN+rVV10+SOC single point with density of states (10 atoms, 100 k-points, 800-point k-mesh for the density of states): 50 s on 16 vCPUs (AMD EPYC).", "Together these used 38 vCPU-minutes."]}}